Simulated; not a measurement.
{"formula": "Os", "space_group": "P6_3/mmc", "property": "sound speeds, the Debye temperature, and rough estimates of the thermal conductivity", "method": {"name": "Christoffel's equation for sound, starting from the crystal as relaxed in PBE+D3", "program": "dft", "run_in": "PBE+D3", "by_quantity": ["Debye temperature, longitudinal speed of sound, transverse speed of sound: PBE+D3, from the elastic constants"], "in_general": "The elastic constants, from strained cells in the ground state's own method, give the speeds and the Debye temperature. Cahill's model gives the conductivity of a glass, and Slack's formula a rough one for the crystal, with no scattering calculated and the anharmonicity guessed from Poisson's ratio. In our test on 51 measured crystals, with r²SCAN's elastic constants, Slack's was typically off by a factor of 2.6, either way. The ground state's own program gives the stresses. Our own scripts fit the elastic constants to them, and apply the published formulas."}, "structure": {"cell": {"a": 2.737, "c": 4.321}, "sites": [["Os", "2c", "1/3", "2/3", 0.25]], "relaxed_in": "PBE+D3", "starting_structure": "a measured one from the Crystallography Open Database"}, "values": {"longitudinal_sound_speed_of_a_polycrystal_in_km/s": 5.93, "shear_sound_speed_of_a_polycrystal_in_km/s": 3.51, "Debye_mean_of_the_sound_speeds_in_km/s": 3.89, "highest_sound_speed_in_any_direction_in_km/s": 6.22, "lowest_sound_speed_in_any_direction_in_km/s": 3.47, "acoustic_impedance_of_a_polycrystal_in_MRayl": 133.7, "Debye_temperature_from_the_elastic_constants_in_K": 481, "least_lattice_thermal_conductivity_at_300_K_by_Cahill's_model_in_W/(m_K)": 1.07, "lattice_thermal_conductivity_at_300_K_by_Slack's_formula_in_W/(m_K)": null}, "notes_on_the_results": {"notes": ["Sound, from the elastic constants by the DFT code's PBE+D3: in a polycrystal 5.93 km/s lengthwise and 3.51 in shear, from a bulk modulus of 422 GPa, a shear modulus of 278 GPa and a density of 22.54 g/cm³. Its acoustic impedance is 133.7 MRayl.", "The three waves' speeds in km/s are 5.87, 3.47 and 3.47 along a; 6.22, 3.47 and 3.47 along c. Over all directions they range from 3.47 to 6.22.", "Debye temperature: 481 K, from a mean speed of 3.89 km/s, which is over the single crystal's directions and weights the slowest waves most.", "Cahill's model gives 1.07 W/(m K) at 300 K for the conductivity that its lattice would have as a glass, which is roughly the least that it could have.", "In PBE+D3 it is a metal, whose electrons carry and scatter heat, so Slack's estimate is left out."]}, "run_times": {"this_calculation": ["PBE+D3 relaxation in a fixed cell for the elastic constants, 2 runs (2 atoms, 17,100 k-points, 1 step): 7 to 9 s each on 4 vCPUs (Intel Xeon).", "PBE+D3 relaxation in a fixed cell for the elastic constants, 2 runs (2 atoms, 17,100 k-points, 3 steps): 14 to 40 s each on 16 vCPUs.", "Together these used 15 vCPU-minutes."]}}